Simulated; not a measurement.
{"formula": "LaAmO4", "space_group": "R-3m", "property": "Bader charges", "method": {"name": "r²SCAN, with Bader's analysis of the density", "program": "our DFT code", "known_error": "In our tests on over 100 crystals, our DFT code's and VASP's mean charges of an element differed by 0.01 e in the median, and by about 0.3 e at most, in perchlorates, where our DFT code's match a calculation with all the electrons."}, "notes": ["Sites are numbered by element in the order of the structure's list, and are given only where an element's atoms differ by 0.05 e or more.", "A Bader charge is not an oxidation state: in a salt it's usually smaller, and in an alloy it also counts how the atoms share the space.", "Our own script averages the atoms' charges, and gives any maximum of the density on a bond between two like atoms of a non-metal or metalloid to those atoms.", "Electrons between the atoms, as in an electride, count as an atom's unless the density has a maximum there.", "The values leave out spin–orbit coupling.", "The remaining notes are on the crystal's structure and ground state.", "Nearly all the compounds of Am from which the hull is built are copies of like elements' compounds, so a missing competing phase is likelier than usual.", "A partly filled 5f shell has several states in r²SCAN, and a calculation can end in one that is up to 0.1 eV per atom above the lowest, with another gap and another ranking of the magnetic orders. In our tests against measurement, r²SCAN bound trivalent americium too weakly, by about 0.8 eV for each Am atom, and tetravalent by 0.4. So it can make americium divalent where it really isn't.", "r²SCAN can give a metal moments that are too large, or that the real one lacks, and can choose the wrong order."], "caution": "The crystal's structure or ground state is in some doubt; see the notes after the results.", "values": {"mean_charges_e": {"La": 2.17, "Am": 2.46, "O": -1.16}, "charges_of_unlike_sites_e": {"O1": -1.09, "O2": -1.23}, "mean_basin_volumes_Å3": {"La": 17.6, "Am": 14.4, "O": 12.9}}, "structure": {"cell": {"a": 3.919, "c": 18.818}, "sites": [["La", "3a", 0, 0, 0], ["Am", "3b", 0, 0, 0.5], ["O", "6c", 0, 0, 0.1362], ["O", "6c", 0, 0, 0.3861]], "relaxed_in": "r²SCAN", "starting_structure": "a guess, made by putting other elements into another crystal's structure, with its cell estimated from like compounds, by learned potentials and a fit to DFT's volumes"}, "ground_state": {"method": "r²SCAN", "program": "our DFT code", "energy_above_hull_meV_per_atom": 0, "magnetic_order": "ferromagnetic"}, "notes_on_the_results": {"notes": ["The remaining notes are on the crystal's structure and ground state.", "The ground state's moments on americium are the spins alone, without the orbital moments that spin–orbit coupling brings. The real moments on americium, and their order, may be quite different, or they may vanish.", "r²SCAN puts the filled 5f levels of americium too high and the empty ones too low, which can close a gap, and then makes its magnetic order unreliable. Such salts are usually insulators, so the real crystal may well have a gap."]}, "run_times": {"this_property": ["Our DFT code, r²SCAN single point with Bader charges (6 atoms, 1,350 k-points, spin-polarised): 83 s on 4 vCPUs (Intel Xeon)."]}}